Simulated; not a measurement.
{"formula": "RbMgAlCl6", "space_group": "P-31c", "property": "effective masses", "method": {"name": "r²SCAN+rVV10 without spin–orbit coupling or phonons, as the bare bands' conductivity masses, averaged over each edge's carriers at 300 K", "program": "The DFT code and BoltzTraP2 26.3.1", "known_error": "We have no test on bands as narrow as its holes', whose masses depend strongly on the functional, and whose real carriers often hop as small polarons, while in our tests the electrons' masses of 12 semiconductors were 8% off HSE06's."}, "notes": ["A carrier's mass is the harmonic mean over directions.", "The distance to the next band is the least at one k-point, among the states within 0.1 eV of the edge.", "Values are capped at 50 mₑ. A heavier mass is only rough, and the interpolation's noise can make it far too light.", "The remaining notes are on the crystal's structure and ground state.", "The gap of a halide in r²SCAN+rVV10 is typically 25 to 35% too narrow, by our tests."], "structure": {"cell": {"a": 6.262, "c": 14.526}, "sites": [["Rb", "2b", 0, 0, 0], ["Mg", "2c", "1/3", "2/3", 0.25], ["Al", "2d", "2/3", "1/3", 0.25], ["Cl", "12i", 0.0187, 0.3758, 0.6567]], "relaxed_in": "r²SCAN+rVV10", "starting_structure": "a calculated one from the Alexandria database"}, "values": {"electron_mass_mₑ": 0.52, "electron_masses_by_direction_mₑ": {"in the ab plane": 0.54, "along c": 0.49}, "electron_density_of_states_mass_mₑ": 0.51, "effective_density_of_conduction_states_at_300_K_per_cm3": 9.1e+18, "conduction_bottom_at": "Γ", "distance_to_the_next_conduction_band_eV": 0.44, "hole_mass_mₑ": 6.1, "hole_masses_by_direction_mₑ": {"in the ab plane": 4.2, "along c": "over 50"}, "hole_density_of_states_mass_mₑ": 15, "effective_density_of_valence_states_at_300_K_per_cm3": 1.4e+21, "valence_top_at": "M", "distance_to_the_next_valence_band_eV": 0.0}, "ground_state": {"method": "r²SCAN+rVV10", "program": "dft", "energy_above_hull_meV_per_atom": 53, "magnetic_order": "none"}, "notes_on_the_results": {"notes": ["Holes, whose edge lies at M: 4.16 mₑ in the ab plane and 67 along c, with a harmonic mean of 6.06. Their density-of-states mass, with all bands and valleys, is 14.8 mₑ. At the edge's own wavevector, the next band lies 0.02 eV lower. Among the states within 0.1 eV of the edge, that vertical distance falls to zero."]}, "run_times": {"this_property": ["r²SCAN+rVV10 single point with band energies, 6 runs (18 atoms, 32 k-points): from 8 s (bands at 20 k-points) to 39 s (bands at 320 k-points) on 16 vCPUs (Intel Xeon), summing to 2.0 min.", "BoltzTraP2, band interpolation and Boltzmann transport (18 atoms, 12 bands, 326 irreducible k-points): 18 s on 4 vCPUs (AMD EPYC).", "Together these used 33 vCPU-minutes."]}}